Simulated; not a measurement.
{"material": "LiMgPdSn", "space_group": "F-43m (216)", "method": "Plane-wave PAW DFT in our DFT code, on a perfect, fully ordered crystal, which may really be disordered, or stable only at another pressure or temperature. The main method, r²SCAN, relaxed it at 0 K within its space group, and searched its primitive cell for a lower electronic or magnetic state. Its Fermi surface is in r²SCAN, PBEsol, LAK (the meta-GGA of Lebeda, Aschebrock and Kümmel), HSE06 and r²SCAN with spin–orbit coupling, all from that structure and any moments, with no further search. Spin–orbit coupling is left out unless it's named. The interpolated bands were cut into sheets at a row of energies, for a thermal mean at 295 K, and Chambers's formula was summed over the electrons' semiclassical orbits on them, without magnetic breakdown. Except in any section on phonons, the scattering isn't calculated. Every state is assumed to have either the same mean free path λ or the same relaxation time, whose size then cancels from the weak-field Hall coefficient.", "definitions": "The Hall tensor R is that of E = (R B) × J, and is negative for electrons. Its mean is a third of its trace. The Hall density is 1/|eR|, from that mean, and counts the carriers only for a single round pocket. ρλ is the resistivity times an equal path, and its mean is that of the mean conductivity. The Hall mobility is the size of the mean R over the mean resistivity, so in an anisotropic metal it mixes directions. It's left out where the anisotropy is extreme, or puts it above the mobility for every choice of axes. The ballistic conductance is per area of the named plane. x lies along a, y in the plane of a and b, and z at right angles to both.", "tests": "Our tests, as shares of a Hall tensor's largest component (or of 0.5e-10 m³/C, if that is more), for assumed scattering: in the main method, finer meshes and sheets moved about 4,000 metals' tensors at 0 K by a median 0.3%, about one in 100 by over 10%, and the worst by 56%. Our own sum over the triangles stands in for the orbits where the usual sheets failed, where ρλ differs over tenfold between directions, or where the tensors at 0 and 295 K lie very far apart. In PBEsol, VASP with BoltzTraP2 repeated 131 cells of up to 8 atoms within a median 2.5% for equal paths and 5% for equal times, though a tenth were over about 20% off, and the worst 73%. The finer settings moved the mean transverse magnetoresistance at 100 T nm by a median 0.3% of itself and up to 20%, where it's over 0.001%. HSE06's k-mesh is twice as coarse as the others', and neither it nor the phonons' meshes were tested.", "lab_check": "Our Hall coefficients missed their lab check, which was fixed beforehand for equal paths. In 15 nonmagnetic compounds at room temperature, two of them silicides and none an aluminide, the main method's differed from the measured ones by a median 59%, with one sign wrong, and 5 of 14 elements' signs were wrong too. For equal times the compounds' differed by 57%, with no sign wrong. With the phonons' own scattering they differed by 39%, with no sign wrong, in the 14 that gave a value. Most of the measurements are of films or were read off figures, and three doubtful ones were left out. Other studies of three of our worst misses, which we looked for only afterwards, differ from those used by up to tenfold and lie nearer to ours, so these figures may overstate our errors up to twofold.", "series": ["Crystals in F-43m with 1 Li, 1 Mg, 1 Sn and 1 X in the primitive cell: Hall coefficients"], "with_the_phonons'_scattering": {"method": "The linearised Boltzmann equation was solved at 295 K, at each functional's own 0 K lattice and without spin–orbit coupling, with harmonic phonons and their couplings from density-functional perturbation theory. It leaves out thermal expansion, anharmonicity, defects and all other scattering. The mean free path is ρλ over the resistivity, averaged over three axes.", "by_method": {"r²SCAN": {"Hall_coefficient_1e-10_m3_C": 2.1, "resistivity_uohm_cm": 8.21, "mean_free_path_nm": 14.6, "Hall_mobility_cm2_V_s": 26.0, "cell_lengths_A": [6.46, 6.46, 6.46]}, "PBEsol": {"Hall_coefficient_1e-10_m3_C": 2.03, "resistivity_uohm_cm": 7.96, "mean_free_path_nm": 14.9, "Hall_mobility_cm2_V_s": 26.0, "cell_lengths_A": [6.428, 6.428, 6.428]}, "RPBE": {"Hall_coefficient_1e-10_m3_C": 2.06, "resistivity_uohm_cm": 9.74, "mean_free_path_nm": 12.7, "Hall_mobility_cm2_V_s": 21.0, "cell_lengths_A": [6.584, 6.584, 6.584]}}, "the_resistivity's_lab_check": "This method missed its lab check. At room temperature the main method differed from the measured phonon-limited resistivities of 10 compounds by a factor of 1.6 on average (7 too low). Studies of one compound can differ by 70%. It differed from 16 less certain values, most of which include defects' resistance, by a factor of 1.9 on average (15 too low)."}, "Hall_coefficient_at_295_K_for_assumed_scattering_1e-10_m3_C": {"r²SCAN": {"equal_mean_free_paths": 2.54, "equal_relaxation_times": 2.05}, "PBEsol": {"equal_mean_free_paths": 2.48, "equal_relaxation_times": 2.01}, "LAK": {"equal_mean_free_paths": 2.6, "equal_relaxation_times": 2.08}, "HSE06": {"equal_mean_free_paths": 2.55, "equal_relaxation_times": 2.05}, "r²SCAN with spin–orbit coupling": {"equal_mean_free_paths": 2.6, "equal_relaxation_times": 2.05}}, "its_mean_for_equal_paths": {"sign": "All 5 methods with a value have it positive, though they share that assumption.", "range_across_methods_1e-10_m3_C": 0.12, "as_percent_of_their_mean_size": 4.7}, "from_that_mean": {"r²SCAN": {"sign": "as of holes", "Hall_density_1e22_per_cm3": 2.46, "Hall_density_per_atom": 0.414, "Hall_mobility_for_each_nm_of_path_cm2_V_s": 2.11}, "PBEsol": {"sign": "as of holes", "Hall_density_1e22_per_cm3": 2.52, "Hall_density_per_atom": 0.424, "Hall_mobility_for_each_nm_of_path_cm2_V_s": 2.07}, "LAK": {"sign": "as of holes", "Hall_density_1e22_per_cm3": 2.4, "Hall_density_per_atom": 0.404, "Hall_mobility_for_each_nm_of_path_cm2_V_s": 2.15}, "HSE06": {"sign": "as of holes", "Hall_density_1e22_per_cm3": 2.45, "Hall_density_per_atom": 0.413, "Hall_mobility_for_each_nm_of_path_cm2_V_s": 2.12}, "r²SCAN with spin–orbit coupling": {"sign": "as of holes", "Hall_density_1e22_per_cm3": 2.4, "Hall_density_per_atom": 0.404, "Hall_mobility_for_each_nm_of_path_cm2_V_s": 2.14}}, "by_band_in_r²SCAN_for_equal_paths": {"about": "The bands near the Fermi level, upwards in energy, but for those with next to no part. Two that a screw axis sticks together on a face of the zone count as one.", "bands": [{"percent_of_the_conductivity": 9.3, "part_of_the_mean_Hall_coefficient_1e-10_m3_C": 0.59}, {"percent_of_the_conductivity": 37.6, "part_of_the_mean_Hall_coefficient_1e-10_m3_C": 1.46}, {"percent_of_the_conductivity": 53.1, "part_of_the_mean_Hall_coefficient_1e-10_m3_C": 0.492}]}, "magnetoresistance": {"about": "The rise of the resistivity in a field, in % and to no finer than 0.001, for equal paths. It depends only on the field times the path. A mean is over fields and currents along x, y and z. These values have no lab check.", "transverse_mean": {"r²SCAN": {"100 T nm": 0.61, "1000 T nm": 21.0}, "PBEsol": {"100 T nm": 0.64, "1000 T nm": 21.0}, "LAK": {"100 T nm": 0.58, "1000 T nm": 20.0}, "HSE06": {"100 T nm": 0.58, "1000 T nm": 20.0}, "r²SCAN with spin–orbit coupling": {"100 T nm": 0.51, "1000 T nm": 20.0}}, "longitudinal_mean": {"r²SCAN": {"100 T nm": 0.51, "1000 T nm": 17.0}, "PBEsol": {"100 T nm": 0.54, "1000 T nm": 17.0}, "LAK": {"100 T nm": 0.46, "1000 T nm": 17.0}, "HSE06": {"100 T nm": 0.48, "1000 T nm": 17.0}, "r²SCAN with spin–orbit coupling": {"100 T nm": 0.42, "1000 T nm": 17.0}}}, "Fermi_surface": {"r²SCAN": {"rho_lambda_1e-16_ohm_m2": 12.0, "mean_speed_1e5_m_s": 10.5, "ballistic_conductance_1e15_S_m2": {"(001)": 0.613, "(110)": 0.614, "(111)": 0.642}}, "PBEsol": {"rho_lambda_1e-16_ohm_m2": 12.0, "mean_speed_1e5_m_s": 10.0, "ballistic_conductance_1e15_S_m2": {"(001)": 0.618, "(110)": 0.617, "(111)": 0.642}}, "LAK": {"rho_lambda_1e-16_ohm_m2": 12.1, "mean_speed_1e5_m_s": 10.7, "ballistic_conductance_1e15_S_m2": {"(001)": 0.606, "(110)": 0.611, "(111)": 0.641}}, "HSE06": {"rho_lambda_1e-16_ohm_m2": 12.0, "mean_speed_1e5_m_s": 11.7, "ballistic_conductance_1e15_S_m2": {"(001)": 0.61, "(110)": 0.613, "(111)": 0.641}}, "r²SCAN with spin–orbit coupling": {"rho_lambda_1e-16_ohm_m2": 12.2, "mean_speed_1e5_m_s": 10.4, "ballistic_conductance_1e15_S_m2": {"(001)": 0.604, "(110)": 0.606, "(111)": 0.635}}}, "at_0_K": {"Hall_coefficient_1e-10_m3_C": {"r²SCAN": {"equal_mean_free_paths": 2.54, "equal_relaxation_times": 2.05}}, "largest_change_of_a_component_with_finer_meshes_and_sheets_in_r²SCAN": {"equal_mean_free_paths": {"1e-10_m3_C": 0.003, "percent_of_the_largest_component": 0.1}, "equal_relaxation_times": {"1e-10_m3_C": 0.002, "percent_of_the_largest_component": 0.1}}}, "copper_calculated_likewise": {"Hall_coefficient_at_295_K_1e-10_m3_C": {"with_the_phonons'_scattering": {"r²SCAN": -0.399, "PBEsol": -0.389, "RPBE": -0.477}, "equal_mean_free_paths": {"r²SCAN": -0.357, "PBEsol": -0.358, "LAK": -0.35, "HSE06": -0.375}, "equal_relaxation_times": {"r²SCAN": -0.452, "PBEsol": -0.453, "LAK": -0.444, "HSE06": -0.472}}, "transverse_magnetoresistance_at_100_T_nm_percent": {"r²SCAN": 0.027, "PBEsol": 0.027, "LAK": 0.027, "HSE06": 0.028}}, "structure_in_r²SCAN": {"conventional_cell": {"lengths_A": [6.4605, 6.4605, 6.4605], "angles_deg": [90.0, 90.0, 90.0]}, "primitive_vectors_A": [[0.0, 3.2302, 3.2302], [3.2302, 0.0, 3.2302], [3.2302, 3.2302, 0.0]], "fractional_sites": [["Li", 0.0, 0.0, 0.0], ["Mg", 0.25, 0.25, 0.25], ["Pd", 0.5, 0.5, 0.5], ["Sn", 0.75, 0.75, 0.75]]}, "run_times": ["r²SCAN relaxation of the crystal, with a search for lower electronic states, in our DFT code (4 atoms): 66 s on 32 vCPUs (Intel Xeon).", "r²SCAN Fermi sheets at 295 K, with their orbits in a magnetic field, in our DFT code (4 atoms): 230 s on 16 vCPUs (Intel Xeon).", "r²SCAN Fermi sheets at 0 K, with their orbits in a magnetic field, in our DFT code, 2 runs (4 atoms): 19 to 20 s each on 16 vCPUs (AMD EPYC, AMD EPYC 9755).", "PBEsol Fermi sheets at 295 K, with their orbits in a magnetic field, in our DFT code (4 atoms): 49 s on 16 vCPUs (AMD EPYC).", "LAK Fermi sheets at 295 K, with their orbits in a magnetic field, in our DFT code (4 atoms): 145 s on 16 vCPUs (AMD EPYC 9755).", "HSE06 Fermi sheets at 295 K, with their orbits in a magnetic field, in our DFT code (4 atoms): 107 s on 16 vCPUs (Intel Xeon).", "r²SCAN with spin–orbit coupling Fermi sheets at 295 K, with their orbits in a magnetic field, in our DFT code (4 atoms): 125 s on 16 vCPUs (Intel Xeon).", "r²SCAN phonons and their Hall coefficient, in our DFT code (4 atoms): 570 s on 32 vCPUs (Intel Xeon).", "PBEsol relaxation of the crystal, with a search for lower electronic states, in our DFT code (4 atoms): 24 s on 32 vCPUs (Intel Xeon).", "PBEsol phonons and their Hall coefficient, in our DFT code (4 atoms): 243 s on 32 vCPUs (Intel Xeon).", "RPBE relaxation of the crystal, with a search for lower electronic states, in our DFT code (4 atoms): 34 s on 32 vCPUs (AMD EPYC).", "RPBE phonons and their Hall coefficient, in our DFT code (4 atoms): 200 s on 32 vCPUs (AMD EPYC)."]}